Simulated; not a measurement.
{"formula": "CsAu(N3)4", "space_group": "C2/c", "property": "relaxed structure and formation energy", "method": {"name": "r²SCAN", "program": "dft", "known_error": "On compounds other than oxides and halides in our tests, it missed measured formation enthalpies by 0.06 eV per atom and volumes by 1.6% on average. Its competing phases and elements may have used any of our builds. Put on one zero, their energies agreed within 0.13 meV per atom in nine of ten, but about one magnetic run in fifty ended in another state."}, "notes": ["The values with spin–orbit coupling rest on a further run, with no atom moved. All the others leave it out.", "The hull is built from a list of measured and predicted phases of these elements, in the same method. Most of those were relaxed by a learned potential and then loosely by DFT, which in a few left the potential's cell as it was.", "In our tests the cohesive energies of 22 transition metals missed by 0.4 eV per atom on average, and a compound carries its elements' errors in proportion.", "A label such as N1 counts that element's sites, in the structure's order.", "The formation energy is relative to bcc Cs, fcc Au and N₂ molecules.", "Our list of phases has no other structure of this formula, so none was compared.", "r²SCAN makes azides too stable beside N₂. In our tests without dispersion, 11 metal azides all came out below their measured formation enthalpies (Gray and Waddington, 1956, Proc. R. Soc. Lond. A 235, 106), by 0.5 to 1.1 eV for each N₃ group. So an azide can seem stable though the real one would release energy by giving off N₂.", "The gap in r²SCAN is typically 20 to 30% too narrow, by our tests."], "values": {"formation_energy_eV_per_atom": 0.486, "energy_above_hull_meV_per_atom": 561, "cohesive_energy_eV_per_atom": 3.91, "band_gap_eV": 1.76, "gap_is_direct": false, "least_direct_gap_eV": 1.84, "density_g_per_cm3": 3.43, "volume_Å3_per_atom": 17.23, "magnetic_order": "none", "formation_energy_with_spin_orbit_eV_per_atom": 0.481, "band_gap_with_spin_orbit_eV": 1.76, "least_direct_gap_with_spin_orbit_eV": 1.85, "dimensions_of_bonding": 3, "is_polar": false, "nearest_neighbours_Å": {"N–N": 1.14, "Au–N": 2.04, "Cs–N": 3.27}, "neighbours": {"Cs": "14 N (10 at 3.27 to 3.38 and 4 at 3.84 to 3.92 Å) [4 more N at 4.10 to 4.15 Å]", "Au": "4 N (2 at 2.04 and 2 at 2.06 Å) [AuN₄ square, angles 84 to 100°]", "N1 and N5": "1 N at 1.14 to 1.15 Å and 2 Cs at 3.27 to 3.38 Å", "N2 and N6": "2 N at 1.14 to 1.21 Å (173 to 176° apart)", "N3": "1 N at 1.21 Å, 1 Au at 2.06 Å (N–N–Au 117°) and 1 Cs at 3.28 Å", "N4": "1 N at 1.21 Å, 1 Au at 2.04 Å (N–N–Au 122°) and 1 Cs at 3.84 Å"}, "lowest_mixture_of_other_formulas": [{"formula": "N2", "space_group": "Pa-3", "share_of_atoms": 0.735, "formation_energy_eV_per_atom": -0.016, "structure_is_from": "the Materials Project"}, {"formula": "CsN3", "space_group": "I4/mcm", "share_of_atoms": 0.163, "formation_energy_eV_per_atom": -0.192, "structure_is_from": "the Materials Project"}, {"formula": "Cs3Au7", "space_group": "Cmmm", "share_of_atoms": 0.102, "formation_energy_eV_per_atom": -0.313, "structure_is_by_analogy": true}], "energy_above_that_mixture_meV_per_atom": 561}, "structure": {"cell": {"a": 10.355, "b": 11.045, "c": 8.45, "beta": 92.92}, "sites": [["Cs", "4e", 0, 0.0808, 0.25], ["Au", "4e", 0, 0.4895, 0.25], ["N", "8f", 0.0924, 0.1884, 0.6035], ["N", "8f", 0.1055, 0.2881, 0.6384], ["N", "8f", 0.1147, 0.3505, 0.175], ["N", "8f", 0.1328, 0.3917, 0.6714], ["N", "8f", 0.202, 0.1024, 0.9661], ["N", "8f", 0.2079, 0.3781, 0.1028]], "relaxed_in": "r²SCAN", "before_relaxation": {"source": "a calculated one from the Materials Project", "space_group": "C2/c", "cell": {"a": 10.519, "b": 11.202, "c": 8.884, "beta": 91.23}, "sites": [["Cs", "4e", 0, 0.0844, 0.25], ["Au", "4e", 0, 0.4934, 0.25], ["N", "8f", 0.0934, 0.1871, 0.6005], ["N", "8f", 0.1063, 0.2859, 0.6378], ["N", "8f", 0.1152, 0.3548, 0.1741], ["N", "8f", 0.1334, 0.3877, 0.6735], ["N", "8f", 0.202, 0.0986, 0.9667], ["N", "8f", 0.2078, 0.3822, 0.1023]]}}, "notes_on_the_results": {"notes": ["DFT reaches this structure both by itself and after a learned potential has taken the relaxation's first steps. No distortion of lower symmetry was looked for, except any that an order of spins or orbitals brings, so the crystal may be unstable against one.", "No moments survive from a start with parallel spins.", "The band gap is indirect, from the zone-boundary point k = (0, 1, 0) to Γ. The least direct gap lies at a point near k = (0.34, 0.32, 0.32). Here k is in the reciprocal axes of the conventional cell."]}, "run_times": {"relaxation_and_ground_state": ["r²SCAN single point, 3 runs (28 atoms): from 10 s (24 k-points, spin-polarised) to 15 s (96 k-points) on 16 vCPUs (AMD EPYC), summing to 36 s.", "r²SCAN single point (28 atoms, 18 k-points): 18 s on 4 vCPUs (AMD EPYC).", "r²SCAN relaxation, 3 runs (28 atoms): from 7 s (18 k-points, 2 steps) to 25 s (24 k-points, 12 steps) on 16 vCPUs (AMD EPYC), summing to 45 s.", "r²SCAN single point with band energies, 2 runs (28 atoms, 24 k-points): 14 s (bands at 36 k-points) and 22 s (bands at 76 k-points) on 16 vCPUs (AMD EPYC).", "r²SCAN+SOC single point with band energies (28 atoms, 18 k-points, bands at 12 k-points): 21 s on 16 vCPUs (AMD EPYC).", "Together these used 38 vCPU-minutes."]}}